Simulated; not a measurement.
{"formula": "Th2Hg", "space_group": "I4/mcm", "property": "plasma frequency and Fermi velocity", "method": {"name": "r²SCAN", "program": "The DFT code and BoltzTraP2 26.3.1", "known_error": "In our tests on 28 metals, its plasma frequencies missed the measured ones by 13% in the median and were mostly too high, most of all in the magnets Fe and FeSn, at 1.7 and 2.6 times the measured."}, "notes": ["BoltzTraP2 interpolated the bands from 5593 irreducible k-points. The sums over the Fermi surface are at 300 K, without spin–orbit coupling. The plasma frequency is Drude's, unscreened. All electrons are taken to have one mean free path λ, which isn't calculated. Correlations that make electrons heavier are left out."], "values": {"plasma_frequency_eV": 3.97, "rms_fermi_velocity_1e5_m_per_s": 4.06, "resistivity_times_mean_free_path_1e-16_ohm_m2": 13.8, "lowest_plasma_frequency_eV": 3.69, "highest_plasma_frequency_eV": 4.49, "resistivity_times_mean_free_path_along_best_axis_1e-16_ohm_m2": 11.7, "resistivity_times_mean_free_path_along_worst_axis_1e-16_ohm_m2": 15.3}, "structure": {"cell": {"a": 7.778, "c": 5.876}, "sites": [["Th", "8h", 0.1538, 0.6538, 0], ["Hg", "4a", 0, 0, 0.25]], "relaxed_in": "r²SCAN", "starting_structure": "a measured one from the Crystallography Open Database"}, "ground_state": {"method": "r²SCAN", "program": "dft", "energy_above_hull_meV_per_atom": 0, "magnetic_order": "none"}, "notes_on_the_results": {"notes": ["The plasma frequency is 3.69 eV in the ab plane and 4.49 along c, with a root mean square of 3.97. On their own k-mesh, these sums have 1.08 states per eV and atom at the Fermi level.", "The resistivity times λ is 15.3 × 10⁻¹⁶ Ω m² in the ab plane and 11.7 along c, with a harmonic mean of 13.8."]}, "run_times": {"this_property": ["r²SCAN single point with band energies, 2 runs (6 atoms, 256 k-points): 15 s (bands at 59 k-points) and 22 s (bands at 126 k-points) on 4 vCPUs (AMD EPYC).", "r²SCAN single point with band energies, 10 runs (6 atoms, 256 k-points): from 13 s (bands at 320 k-points) to 53 s (bands at 2,796 k-points) on 16 vCPUs (AMD EPYC), summing to 4.7 min.", "BoltzTraP2, band interpolation and Boltzmann transport, 5 runs (6 atoms, 7 bands): from 4 s (59 irreducible k-points) to 29 s (2,055 irreducible k-points) on 4 vCPUs (AMD EPYC), summing to 50 s.", "BoltzTraP2, band interpolation and Boltzmann transport (6 atoms, 7 bands, 5,593 irreducible k-points): 2.5 min on 32 vCPUs (AMD EPYC).", "Together these used 2.7 vCPU-hours."]}}